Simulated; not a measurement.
{"formula": "MgTi2MnIr2Al2", "space_group": "P-4m2", "property": "electric field gradients and quadrupole couplings", "method": {"name": "r²SCAN", "program": "dft", "known_error": "These runs use the DFT code's usual PAW data, as the ground state did."}, "notes": ["The gradients are for atoms at rest. Vzz is the tensor's principal value of largest size. A coupling is the size of eQVzz/h, for the isotope's tabulated quadrupole moment Q (Stone, IAEA, INDC(NDS)-0833, 2021). A site's number counts its element's sites in the structure's order.", "Spin–orbit coupling is left out, which can move the gradients at and beside Ir. In our tests it moved some heavy elements' by next to nothing, and Bi's in Bi₂Se₃ by over half.", "The gradients are those of the magnetic state, whose order, uneven filling of the orbitals or slight distortion can give a site a gradient or an asymmetry that the structure's symmetry forbids. Where it makes a site's atoms differ, the largest is given. An NQR line leaves out the hyperfine field of that order, which would split it.", "The remaining notes are on the crystal's structure and ground state.", "r²SCAN can give a metal moments that are too large, or that the real one lacks, and can choose the wrong order."], "caution": "Some of these results are doubtful; see the notes after them.", "structure": {"cell": {"a": 4.379, "c": 6.158}, "sites": [["Mg", "1a", 0, 0, 0], ["Ti", "2g", 0, 0.5, 0.2554], ["Mn", "1c", 0.5, 0.5, 0.5], ["Ir", "1b", 0.5, 0.5, 0], ["Ir", "1d", 0, 0, 0.5], ["Al", "2g", 0, 0.5, 0.7439]], "relaxed_in": "r²SCAN", "starting_structure": "a calculated one from the Open Quantum Materials Database"}, "values": {"sites": {"Mg": {"Vzz_1e21_V_per_m2": -0.04}, "Ti": {"Vzz_1e21_V_per_m2": 0.99, "asymmetry": 0.89, "isotope": "49Ti", "quadrupole_coupling_size_MHz": 5.94, "highest_NQR_line_MHz": 1.17}, "Mn": {"Vzz_1e21_V_per_m2": -0.17, "asymmetry": 0.0, "isotope": "55Mn", "quadrupole_coupling_size_MHz": 1.39, "highest_NQR_line_MHz": 0.416}, "Ir1": {"Vzz_1e21_V_per_m2": 2.88, "asymmetry": 0.0, "Vzz_axis": "along c", "isotope": "191Ir", "quadrupole_coupling_size_MHz": 56.7, "highest_NQR_line_MHz": 28.4}, "Ir2": {"Vzz_1e21_V_per_m2": -4.61, "asymmetry": 0.0, "Vzz_axis": "along c", "isotope": "191Ir", "quadrupole_coupling_size_MHz": 90.9, "highest_NQR_line_MHz": 45.5}, "Al": {"Vzz_1e21_V_per_m2": 0.33, "asymmetry": 0.37, "isotope": "27Al", "quadrupole_coupling_size_MHz": 1.18, "highest_NQR_line_MHz": 0.345}}}, "ground_state": {"method": "r²SCAN", "program": "dft", "energy_above_hull_meV_per_atom": 13, "magnetic_order": "antiferromagnetic"}, "notes_on_the_results": {"notes": ["By Löwdin's projections in the DFT code, Ir1's d orbitals hold 8.11 electrons, and dxy + dx²−y² − (dxz + dyz)/2 − dz² is +0.03, with z along the axis of Vzz; Ir2's d orbitals hold 8.08 electrons, and dxy + dx²−y² − (dxz + dyz)/2 − dz² is −0.03, with z along the axis of Vzz. These counts move charge from anions to cations, so they compare only between sites with like neighbours, and to about 0.03 electron. A positive imbalance makes Vzz more positive, but uneven p orbitals, which aren't counted, often outweigh it.", "The gradient at Ir1 and Ir2 is less sure than the known error says.", "At Mg, Ti, Mn and Al, a coarser mesh of k-points may change the gradient by up to a quarter, or by 0.04 × 10²¹ V/m² where it is small.", "At Mg the asymmetry comes out as 0.00, and 25Mg's coupling and highest NQR line as 0.186 and 0.056 MHz. Only Vzz is given as a value, and it shows only that the gradient is near zero, since in a metal so small a one may be mostly the k-mesh's noise.", "Where the asymmetry is near 1, Vzz's sign and axis say little."]}, "run_times": {"this_property": ["r²SCAN single point with electric field gradients (16 atoms, 864 k-points, spin-polarised): 3.1 min on 16 vCPUs (Intel Xeon).", "r²SCAN single point with electric field gradients on a coarser k-mesh as a check (16 atoms, 360 k-points, spin-polarised): 3.7 min on 4 vCPUs (Intel Xeon).", "r²SCAN single point (16 atoms, 360 k-points, spin-polarised): 33 s on 16 vCPUs (AMD EPYC).", "Together these used 73 vCPU-minutes."]}}